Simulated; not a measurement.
{"formula": "CrBO3", "space_group": "R-3c", "property": "surface energy and band edges", "of": {"face": "(0 1 -1 2)", "termination": "half a plane of BO, with O at 1.04 Å beneath it as cut"}, "method": {"name": "r²SCAN+U (U = 1 eV on Cr) on a slab, with HSE06 for the band edges that are marked so", "program": "dft", "known_error": "Magnets with a gap are untested, and on ten faces of other crystals ionisation energies were on average 0.8 eV too low in r²SCAN and 0.4 eV off in HSE06, and up to 1.7 and 1.1 too low. No slab in those tests had a U."}, "notes": ["The slab was started in the crystal's magnetic order, and no other was tried at the face.", "The band edges are the crystal's own, and leave out the face's states in the gap.", "The moments are sizes, for each element's outermost atoms, however deep those lie. Each is within a sphere whose radius is about 0.4 of its atom's shortest bond, so a change in that bond at the face changes the value by that alone.", "The cut leaves half of one plane on each side, and a face that ends in a whole plane can have very different values.", "The cut breaks 8.0 B–O (1.38 Å) and 8.0 Cr–O (2.00 Å) bonds per nm², for the two new faces together.", "With a U, the d or f electrons at a face may have several states, and no other was sought.", "The slab is bare and stoichiometric. A learned potential (PET-OMat) chose its cut and starting positions, from which r²SCAN+U relaxed it, with its middle held. A reconstruction may have been missed.", "The remaining notes are on the crystal's structure and ground state.", "In our tests on oxides, the gap in r²SCAN with a U missed measured ones by 0.5 eV on average, and was about as often too wide as too narrow.", "r²SCAN+U can choose the wrong magnetic order, or give one to a crystal that really has none."], "caution": "Some of these results are doubtful; see the notes after them.", "structure": {"cell": {"a": 4.585, "c": 14.305}, "sites": [["Cr", "6b", 0, 0, 0], ["B", "6a", 0, 0, 0.25], ["O", "18e", 0.3, 0, 0.25]], "relaxed_in": "r²SCAN+U (U = 1 eV on Cr)", "starting_structure": "a measured one from the Crystallography Open Database", "slab": {"atoms": 50, "thickness_A": 17.4, "surface_cell": {"a": 4.59, "b": 5.45, "gamma": 90.0}}}, "values": {"surface_energy_J_per_m2": 1.62, "ionisation_energy_eV": 7.81, "electron_affinity_eV": 5.1, "ionisation_energy_hse06_eV": 8.8, "electron_affinity_hse06_eV": 4.57, "gap_at_face_eV": 1.45, "filled_surface_states_above_valence_top_eV": 0.61, "empty_surface_states_below_conduction_bottom_eV": 0.65, "tensile_surface_stress_averaged_over_directions_N_per_m": 1.3, "outer_atoms_move_out_from_slab_middle_A": {"B": -0.56, "O": -0.18}, "moment_within_spheres_of_topmost_atoms_μB": {"Cr": 2.43}, "their_moment_within_spheres_in_the_crystal_μB": {"Cr": 2.49}}, "ground_state": {"method": "r²SCAN+U", "program": "dft", "energy_above_hull_meV_per_atom": 0, "magnetic_order": "ferromagnetic", "kind_of_order_is_decided_in_this_method": false}, "notes_on_the_results": {"notes": ["Relaxing forms new B–O bonds of 1.43 Å in place of severed ones.", "The face's states suggest that broken B–O bonds are left dangling, and a face that rebonds can have a far lower energy and other band edges.", "The remaining notes are on the crystal's structure and ground state.", "The magnetic order is undecided, since the lowest states are too close to rank with confidence.", "The gap depends on the order: in r²SCAN+U and on the same k-points, another state, with opposed spins and no net moment, has a gap that is 0.26 eV wider."]}, "run_times": {"this_property": ["The learned potential PET-OMat, first guess at the structure, which DFT may not use (10 atoms): 11 s on 4 vCPUs (AMD EPYC).", "The learned potential PET-OMat, screening and relaxations of candidate slabs, 3 runs (at most 96 atoms): from 86 s (1 face) to 4.0 min (13 faces) on 16 vCPUs (AMD EPYC), summing to 7.2 min.", "r²SCAN+U relaxation in a fixed cell, 6 runs (spin-polarised, cell with vacuum): from 20 s (30 atoms, 12 k-points, 5 steps) to 1.8 min (110 atoms, 8 k-points, 5 steps) on 16 vCPUs (AMD EPYC), summing to 4.6 min.", "r²SCAN+U single point, 8 runs (spin-polarised, cell with vacuum): from 12 s (30 atoms, 9 k-points) to 73 s (110 atoms, 10 k-points) on 16 vCPUs (AMD EPYC), summing to 4.2 min.", "r²SCAN+U single point, 4 runs (spin-polarised): from 11 s (10 atoms, 150 k-points) to 33 s (40 atoms, 6 k-points, cell with vacuum) on 4 vCPUs (AMD EPYC), summing to 69 s.", "r²SCAN+U single point with band energies, 3 runs (spin-polarised, cell with vacuum): from 58 s (60 atoms, 15 k-points, bands at 22 k-points) to 2.8 min (110 atoms, 10 k-points, bands at 18 k-points) on 16 vCPUs (AMD EPYC), summing to 5.1 min.", "r²SCAN+U single point with band energies (10 atoms, 108 k-points, bands at 1 k-point, spin-polarised): 7 s on 4 vCPUs (AMD EPYC).", "HSE06 single point with band energies (10 atoms, 108 k-points, bands at 2 k-points, spin-polarised): 25 s on 16 vCPUs (AMD EPYC).", "HSE06 single point, 3 runs (spin-polarised, cell with vacuum): from 83 s (30 atoms, 9 k-points) to 3.3 min (70 atoms, 6 k-points) on 16 vCPUs (AMD EPYC), summing to 6.3 min.", "Together these used 7.5 vCPU-hours.", "These runs were for 3 cuts of its faces together."]}}